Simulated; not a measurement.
{"property": "binding energies and charge levels of a defect pair", "host": "wurtzite GaN", "formula": "GaN", "space_group": "P6_3mc", "defect": "Be on a site of Ga next to an interstitial Be", "symbol": "Be_Ga–Be_i", "method": "The defects' values and the gaps are calculated by DFT, and not measured. The main ones are the hybrid HSE06's, with r²SCAN's beside them where those were obtained. The program is the DFT code, a plane-wave PAW code, at 420 eV, with one mean-value k-point in each supercell. In every functional the cell is held at r²SCAN's lattice, and the host's sites and the distances between them are r²SCAN's. At each charge r²SCAN relaxed many starts in the small cell (sites, bonds made or broken, spins and random moves), and the best of those in the main cell. HSE06 then relaxed the best few at the charges that might be stable, with further starts where a carrier might settle on one atom. Charged cells have Kumagai and Oba's correction (Phys. Rev. B 89, 195205), by our own code, with the static permittivity. Band edges are the perfect crystal's in the same functional, a hybrid's from a coarse mesh plus r²SCAN's change to a fine one, and they aren't shifted to the measured gap. As a check of the size, r²SCAN's lowest structures were relaxed again in the large cell. There is no spin–orbit coupling, dispersion term or vibrational energy. Each run's spin is collinear and fixed. Open shells with no net spin were tried only on dangling bonds in a covalent crystal, or where some moments had turned over by themselves. Holes on separate anions were mostly tried only with parallel spins, so their net spin is undecided.", "known_error": "Against 60 measured levels of pairs, most of them in Si and none a deep one in an oxide, this method's HSE06 missed by 0.09 eV on average and by at most 0.42, so close levels or spins may be in the wrong order, and 14 of the 60 came out metastable or at or beyond a band's edge. Against 18 measured binding energies HSE06 missed by 0.21 eV on average and by at most 0.74, nearly always binding too strongly. Other functionals' values weren't checked against measurements. Levels in wide-gap oxides and nitrides are probably less sure, since they move with the share of exact exchange. The large cell moved about 95% of r²SCAN's levels and bindings by 0.09 eV or less, though it tends to move a layered host's further. Searching 61 defects again, with three times the random moves, found a lower state in HSE06 for 5 of them, by 0.2 to 0.5 eV, and at 7 of 183 stable charges.", "definitions": "The two parts are nearest neighbours of their kinds of site, and an interstitial lies beside its partner or on an atom beside it. A binding energy is the separate parts' energy less the pair's, so it's positive where they attract. At a fixed charge the parts share it in the cheapest way that their counted states allow, which may leave a hole (h⁺) or an electron (e⁻) to the crystal. At a given Fermi level each has its own stable charge, and electrons come and go at that level. A neutral defect is the lowest of its neutral state and its charged ones with their carriers given to the crystal, at the band's edge or self-trapped. Each charge has the lowest sites, shape and spin that were found for it, so a level may join states on unlike sites. Levels are thermodynamic. Stable charges, structures and unlabelled values are HSE06's. A level at or just beyond an edge is of a localised state, and may lie inside the real gap, above all where HSE06's is too narrow. Another functional's values are for the same charges, from its own valence band, and may lie outside its own gap. They're left out where no such state was obtained in it, or its lowest isn't counted. A state isn't counted if a carrier has over 30% of its weight spread on the far half of the atoms, so shallow, hydrogen-like levels are missing, and such a donor or acceptor shows as charged across the gap. Nor is one in which the host breaks down at an extreme charge, by joining its anions with more holes than the parts bring or by further atoms leaving their sites, though most that have a milder charge's shape do count, as do most pairs with v_O at +2. Such states weren't searched in full. A state's energy is its cell's less the perfect cell's, with its electrons exchanged at the valence band's top and no reservoir for its atoms. Its nearest atoms are in Å from its middle. An atom's moment is the spin in its share of the cell, which can be a neighbour's dangling bond's. A small v is a vacancy.", "notes_with_values_in_HSE06_unless_they_name_another_method": [], "band_gap_eV": {"HSE06": 3.2, "r2SCAN": 2.35}, "binding_energies": {"at_fixed_charge": [{"reaction": "Be_Ga(-1) + Be_i(+2) → Be_Ga–Be_i(+1)", "binding_eV": {"HSE06": 1.98, "r2SCAN": 1.9, "r2SCAN_in_the_large_cell": 1.88}}], "by_fermi_level_in_HSE06": [{"fermi_level": "the valence band's top", "reaction": "Be_Ga(0) + Be_i(+2) + e⁻ → Be_Ga–Be_i(+1)", "binding_eV": {"HSE06": 1.57}}, {"fermi_level": "mid-gap", "reaction": "Be_Ga(-1) + Be_i(+2) → Be_Ga–Be_i(+1)", "binding_eV": {"HSE06": 1.98}}, {"fermi_level": "the conduction band's bottom", "reaction": "Be_Ga(-1) + Be_i(+2) → Be_Ga–Be_i(+1)", "binding_eV": {"HSE06": 1.98}}], "between_neutral_defects_in_HSE06": {"binding_eV": {"HSE06": 4.77}, "with_their_carriers_in_the_crystal": ["Be_Ga–Be_i(+1)", "Be_i(+2)"]}}, "stable_charges_in_HSE06": [1], "charge_transition_levels": [], "parts_alone": {"Be_Ga": {"stable_charges_in_HSE06": [0, -1], "charge_transition_levels": [{"transition": "(0/-1)", "above_valence_band_eV": {"HSE06": 0.41, "r2SCAN": -0.09}, "below_conduction_band_in_HSE06_eV": 2.79}]}, "Be_i": {"stable_charges_in_HSE06": [2], "charge_transition_levels": []}}, "states": [{"method": "HSE06", "charge": 1, "stable_for_fermi_levels_eV": [0.0, 3.2], "net_spin_μB": 0, "structure": "One Be lies between the sites, with 4 N at 1.68 to 1.85 Å, 1 Be at 1.89 Å and 3 Ga at 2.31 to 2.41 Å. One Be lies 0.67 Å from a 4-fold site of Ga, with 3 N at 1.59 to 1.77 Å and 1 Be at 1.89 Å. Those two atoms are 1.89 Å apart.", "energy_eV": {"HSE06": 3595.805}, "of_which_Kumagai_Oba_correction_eV": 0.119, "nearest_atoms": ["Be 0.00 0.34 -0.88", "Be 0.00 -0.34 0.88", "N 0.00 0.07 2.42", "N 0.00 1.93 -0.34", "N 1.38 -0.67 -0.17", "N -1.38 -0.67 -0.17", "N 0.00 0.18 -2.66", "Ga 0.00 2.18 -2.29", "Ga -1.65 -0.82 -2.20", "Ga 1.65 -0.82 -2.20"], "next_state_found": {"method": "HSE06", "higher_by_eV": {"HSE06": 0.05}, "net_spin_μB": 0, "structure": "One Be lies between the sites, with 4 N at 1.72 to 1.79 Å, 1 Be at 1.81 Å and 3 Ga at 2.32 to 2.33 Å. One Be lies 0.43 Å from a 4-fold site of Ga, with 4 N at 1.58 to 1.96 Å and 1 Be at 1.81 Å. Those two atoms are 1.81 Å apart."}}], "search": {"charges_tried": [-1, 0, 1, 2, 3], "r2SCAN_relaxations_in_the_small_cell": 321, "r2SCAN_relaxations_in_the_main_cell": 18, "HSE06_relaxations": 4}, "host_crystal": {"lattice": "relaxed in r²SCAN", "primitive_cell_Å": ["3.1830 0.0000 0.0000", "-1.5915 2.7566 0.0000", "0.0000 0.0000 5.1833"], "atoms_Å": ["Ga 0.0000 1.8377 0.0001", "Ga 1.5915 0.9189 2.5917", "N 0.0000 1.8377 1.9530", "N 1.5915 0.9189 4.5447"], "static_permittivity_in_r2SCAN_xx_yy_zz": [9.6, 9.6, 10.6], "supercells": {"small": {"atoms": 72, "nearest_image_Å": 9.9}, "main": {"atoms": 156, "nearest_image_Å": 12.6, "matrix": [[3, -1, 1], [-2, -3, 2], [1, -2, -2]], "k_point": [0.23, 0.27, 0.25]}, "large": {"atoms": 312, "nearest_image_Å": 16.4}}}, "run_times": ["search of many r²SCAN relaxations, four at a time, in the small cell, 9 runs (72 to 73 atoms): 721 to 1,621 s each on 16 vCPUs (AMD EPYC).", "r²SCAN relaxation, in the main cell, 19 runs: 49 to 306 s each on 8 vCPUs (AMD EPYC).", "HSE06 band edges, in the primitive cell (4 atoms): 11 s on 32 vCPUs (AMD EPYC).", "r²SCAN band edges, in the primitive cell, 2 runs (4 atoms): 6 to 9 s each on 32 vCPUs (AMD EPYC).", "HSE06 relaxation, in the main cell, 5 runs: 6 s each on one H100.", "r²SCAN relaxation, in the large cell: 58 s on 32 vCPUs (AMD EPYC).", "r²SCAN relaxation, in the large cell: 6 s on one H100."]}